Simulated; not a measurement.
{"formula": "Cr2CoPt9", "space_group": "P4/mmm", "property": "magnetocrystalline anisotropy and orbital moments", "method": {"name": "r²SCAN with spin–orbit coupling, in the projected form, by second variation, summed by tetrahedra", "program": "dft", "known_error": "On 20 ferromagnetic metals in our tests, given their measured structures and orders, it had the measured easy direction for 16 and the anisotropy constant within a factor of two for 10, but another order can reverse its sign. r²SCAN has no unique form for spins that can tilt. On 60 random magnets with small cells, in the DFT code but with smearing, older PAW data and coarser k-meshes, the spin–orbit part in its multicollinear form, which we trust less, differed from the projected form's by a median of 21%, and had the other sign for 6. In the projected form, second variation came within 10% of self-consistent runs for 56 of the 58 of those that had both."}, "notes": ["With so heavy an element, second variation can be a third off a self-consistent result.", "The anisotropy is for 0 K, and includes the dipolar energy. We haven't tested the orbital moments against measurements.", "The remaining notes are on the crystal's structure and ground state.", "r²SCAN can give a metal moments that are too large, or that the real one lacks, and can choose the wrong order."], "values": {"anisotropy_constant_MJ_per_m3": 0.63, "anisotropy_energy_meV_per_magnetic_atom": 0.23, "easy_axis": "c", "direction_is_clear_of_the_k_point_error": true, "orbital_moments_μB": {"spins along c": {"Cr": 0.084, "Co": 0.073}, "spins along a": {"Cr": 0.086, "Co": 0.065}}}, "structure": {"cell": {"a": 3.897, "c": 11.652}, "sites": [["Cr", "2g", 0, 0, 0.3324], ["Co", "1a", 0, 0, 0], ["Pt", "1c", 0.5, 0.5, 0], ["Pt", "2e", 0, 0.5, 0.5], ["Pt", "2h", 0.5, 0.5, 0.3316], ["Pt", "4i", 0, 0.5, 0.1645]], "relaxed_in": "r²SCAN", "starting_structure": "a calculated one from the Alexandria database"}, "ground_state": {"method": "r²SCAN", "program": "dft", "energy_above_hull_meV_per_atom": 0, "magnetic_order": "antiferromagnetic"}, "notes_on_the_results": {"notes": ["In the calculated order, spins are parallel out to 3.87 Å, and opposed in all of the Co–Co pairs at 3.90 Å and in all of the Cr–Cr pairs at 3.90 Å. The real crystal's pattern can be another.", "Spin–orbit coupling is added to the collinear state by second variation. In r²SCAN the spin moments within atomic spheres are Cr ±3.23, Co ±2.31 μB. The magnetic atoms are taken to be those of Cr and Co.", "The easy axis is c. Spins at right angles to it, along a, cost 0.232 meV per magnetic atom more, so K = 0.63 MJ/m³, to within about 0.12 from the k-points and how they are summed. Within the plane, a is easier than [110] by 0.049 meV per magnetic atom.", "In meV per magnetic atom, the energy along a less that along c is made of +0.281 from spin–orbit coupling in second variation with smearing, −0.066 from removing the smearing and +0.017 from the dipolar fields between the atoms (without a sample's shape). Half the change in each element's spin–orbit energy is Cr −0.058, Co −0.027, Pt +0.352. That splits what two elements cause together equally between them, and would add up to the first part if second order were exact.", "Orbital moments are means over a site's atoms, projected on orthogonalised (Löwdin) atomic orbitals, in second variation, and positive where parallel to the atom's spin.", "The dipolar part is summed over the spin density of the run without spin–orbit coupling. It leaves out each atom's field on itself, taking an atom to be all the points that lie nearest to it.", "In its projected form, r²SCAN sees the spin density only along the direction that is being tested, so a tilt of the spins away from that direction has no exchange field.", "The finest k-mesh has 3,969 points. The directions' energies are summed on it by tetrahedra, which have no smearing but converge more slowly with the k-mesh. The density, the spin and orbital moments and the elements' shares have a Gaussian smearing of 0.1 eV. The PAW data and the cutoff, of 627 eV, are the defaults of the DFT code."]}, "run_times": {"this_property": ["r²SCAN single point (24 atoms, 147 k-points, spin-polarised): 54 s on 8 vCPUs (Intel Xeon).", "NumPy and SciPy, dipolar sum over the spin density: 18 s on 8 vCPUs (Intel Xeon).", "r²SCAN single point with force-theorem magnetic anisotropy, continued from the converged state, 2 runs (24 atoms, 147 k-points, spin-polarised): 9.4 min (1,176-point k-mesh for the non-self-consistent bands) and 20 min (3,969-point k-mesh for the non-self-consistent bands) on 8 vCPUs (Intel Xeon).", "Together these used 4.1 vCPU-hours."]}}